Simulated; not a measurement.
{"formula": "C4H10N14O3", "space_group": "P-1", "property": "effective masses", "method": {"name": "r²SCAN+rVV10 without spin–orbit coupling or phonons, as the bare bands' conductivity masses, averaged over each edge's carriers at 300 K", "program": "The DFT code and BoltzTraP2 26.3.1"}, "notes": ["A carrier's mass is the harmonic mean over directions.", "The distance to the next band is the least at one k-point, among the states within 0.1 eV of the edge.", "A density-of-states mass gives the effective density of states at 300 K, and can lie under the conductivity mass where a band isn't parabolic.", "Values are capped at 50 mₑ. A heavier mass is only rough, and the interpolation's noise can make it far too light.", "Coordinates of k are in the reciprocal axes of the conventional cell.", "The remaining notes are on the crystal's structure and ground state.", "In a crystal of molecules, the gap in r²SCAN+rVV10 was typically 35 to 45% narrower than by G₀W₀ in our tests."], "values": {"electron_mass_mₑ": 9.7, "electron_masses_by_direction_mₑ": {"at 2° from a": 4.0, "at 6° from c": 18, "normal to the ac plane": "over 50"}, "electron_density_of_states_mass_mₑ": 6.3, "effective_density_of_conduction_states_at_300_K_per_cm3": 4e+20, "conduction_bottom_at": "zone-boundary point k = (0, 0.5, −0.5)", "distance_to_the_next_conduction_band_eV": 0.08, "hole_mass_mₑ": 6.6, "hole_masses_by_direction_mₑ": {"along a": 2.3, "at 5° from the normal to the ac plane": 46, "at 6° from c": "over 50"}, "hole_density_of_states_mass_mₑ": 8.4, "effective_density_of_valence_states_at_300_K_per_cm3": 6.1e+20, "valence_top_at": "zone-boundary point k = (0.5, −0.5, 0)", "distance_to_the_next_valence_band_eV": 0.0}, "structure": {"cell": {"a": 3.626, "b": 10.913, "c": 14.236, "alpha": 96.76, "beta": 94.29, "gamma": 98.22}, "sites": [["C", "2i", 0.0467, 0.0497, 0.2803], ["C", "2i", 0.2079, 0.0899, 0.1982], ["C", "2i", 0.3334, 0.2159, 0.1814], ["C", "2i", 0.3363, 0.334, 0.2391], ["H", "2i", 0.013, 0.6791, 0.9938], ["H", "2i", 0.0799, 0.5846, 0.452], ["H", "2i", 0.1401, 0.4262, 0.8758], ["H", "2i", 0.1112, 0.2834, 0.8115], ["H", "2i", 0.1301, 0.6718, 0.5564], ["H", "2i", 0.1082, 0.8102, 0.0705], ["H", "2i", 0.2963, 0.7636, 0.3832], ["H", "2i", 0.3659, 0.8407, 0.4926], ["H", "2i", 0.4534, 0.3248, 0.9035], ["H", "2i", 0.3778, 0.2767, 0.5366], ["O", "2i", 0.1299, 0.4493, 0.1171], ["O", "2i", 0.1454, 0.8359, 0.2713], ["O", "2i", 0.4037, 0.0889, 0.0604], ["N", "2i", 0.0237, 0.9344, 0.3083], ["N", "2i", 0.0603, 0.6711, 0.4854], ["N", "2i", 0.1053, 0.8775, 0.6567], ["N", "2i", 0.1006, 0.7157, 0.0628], ["N", "2i", 0.1776, 0.3339, 0.8787], ["N", "2i", 0.1399, 0.0621, 0.6106], ["N", "2i", 0.2175, 0.9486, 0.5917], ["N", "2i", 0.2549, 0.0139, 0.1232], ["N", "2i", 0.2406, 0.4363, 0.203], ["N", "2i", 0.2694, 0.5291, 0.2751], ["N", "2i", 0.3593, 0.7537, 0.4537], ["N", "2i", 0.382, 0.4832, 0.3519], ["N", "2i", 0.4257, 0.3643, 0.3324], ["N", "2i", 0.4509, 0.2117, 0.0966]], "relaxed_in": "r²SCAN+rVV10", "starting_structure": "a measured one from the Crystallography Open Database"}, "ground_state": {"method": "r²SCAN+rVV10", "program": "dft", "energy_above_hull_meV_per_atom": 462, "magnetic_order": "none"}, "notes_on_the_results": {"notes": ["Electrons, whose edge lies at the zone-boundary point k = (0, 0.5, −0.5): 3.99 mₑ at 2° from a, 17.7 at 6° from c and 600 normal to the ac plane, with a harmonic mean of 9.73. Their density-of-states mass, with all bands and valleys, is 6.33 mₑ. At the edge's own wavevector, the next band lies 0.13 eV higher. Among the states within 0.1 eV of the edge, that vertical distance falls to about 0.08 eV.", "Holes, whose edge lies at the zone-boundary point k = (0.5, −0.5, 0): 2.33 mₑ along a, 45.5 at 5° from the normal to the ac plane and 150 at 6° from c, with a harmonic mean of 6.56. Their density-of-states mass, with all bands and valleys, is 8.36 mₑ. At the edge's own wavevector, the next band lies 0.01 eV lower. Among the states within 0.1 eV of the edge, that vertical distance falls to zero.", "The remaining notes are on the crystal's structure and ground state.", "Its volume ends 5% smaller than in the measured structure from which it began. The calculation leaves out thermal and zero-point expansion."], "on_the_method": {"known_error": "We have no test on crystals of molecules or on bands as narrow as its electrons' and holes', whose masses depend strongly on the functional, and whose real carriers often hop as small polarons."}}, "run_times": {"this_property": ["r²SCAN+rVV10 single point with band energies, 5 runs (62 atoms, 20 k-points): from 10 s (bands at 1 k-point) to 84 s (bands at 320 k-points) on 16 vCPUs, summing to 3.5 min.", "BoltzTraP2, band interpolation and Boltzmann transport (62 atoms, 7 bands, 318 irreducible k-points): 3 s on 4 vCPUs (AMD EPYC).", "Together these used 55 vCPU-minutes."]}}